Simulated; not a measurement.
{"formula": "RbCu2TaTe4", "space_group": "Ama2", "property": "effective masses", "method": {"name": "r²SCAN+rVV10 without spin–orbit coupling or phonons, as the bare bands' conductivity masses, averaged over each edge's carriers at 300 K", "program": "The DFT code and BoltzTraP2 26.3.1", "known_error": "In our tests against HSE06 with spin–orbit coupling, r²SCAN's mean masses were 8% off for the electrons of 12 semiconductors and 13% off for the holes of nine, which were mostly too light."}, "notes": ["A carrier's mass is the harmonic mean over directions.", "The distance to the next band is the least at one k-point, among the states within 0.1 eV of the edge.", "Spin–orbit coupling on its heavy atoms can change the masses markedly.", "Coordinates of k are in the reciprocal axes of the conventional cell.", "The remaining notes are on the crystal's structure and ground state.", "r²SCAN+rVV10 puts Cu's and Ag's filled d levels too high, so such a compound's gap is typically 0.6 to 1.1 eV too narrow, and can close."], "values": {"electron_mass_mₑ": 2.0, "electron_masses_by_direction_mₑ": {"along c": 1.3, "along a": 2.0, "along b": 4.6}, "electron_density_of_states_mass_mₑ": 3.6, "effective_density_of_conduction_states_at_300_K_per_cm3": 1.7e+20, "conduction_bottom_at": "zone-boundary point k = (0, 1, 0)", "distance_to_the_next_conduction_band_eV": 0.0, "hole_mass_mₑ": 0.74, "hole_masses_by_direction_mₑ": {"along a": 0.49, "along c": 0.92, "along b": 1.1}, "hole_density_of_states_mass_mₑ": 1.3, "effective_density_of_valence_states_at_300_K_per_cm3": 3.8e+19, "valence_top_at": "zone-boundary point k = (0, 0.5, 0.5)", "distance_to_the_next_valence_band_eV": 0.06}, "structure": {"cell": {"a": 8.153, "b": 20.351, "c": 5.95}, "sites": [["Rb", "4b", 0.25, 0.186, 0], ["Cu", "4a", 0, 0, 0.2538], ["Cu", "4b", 0.25, 0.396, 0.2438], ["Ta", "4b", 0.25, 0.3957, 0.7435], ["Te", "4b", 0.25, 0.2907, 0.491], ["Te", "4b", 0.25, 0.5018, 0.4845], ["Te", "8c", 0.0123, 0.1052, 0.4985]], "relaxed_in": "r²SCAN+rVV10", "starting_structure": "a calculated one from the Materials Project"}, "ground_state": {"method": "r²SCAN+rVV10", "program": "dft", "energy_above_hull_meV_per_atom": 0, "magnetic_order": "none"}, "run_times": {"this_property": ["r²SCAN+rVV10 single point with band energies, 5 runs (16 atoms, 24 k-points): from 25 s (bands at 30 k-points) to 95 s (bands at 320 k-points) on 16 vCPUs (AMD EPYC), summing to 6.1 min.", "BoltzTraP2, band interpolation and Boltzmann transport (16 atoms, 9 bands, 447 irreducible k-points): 7 s on 4 vCPUs (Intel Xeon).", "Together these used 98 vCPU-minutes."]}}